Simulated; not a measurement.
{"material": "amorphous Nb₀.₉B₀.₁O₂.₄ on 4H-SiC", "family": "amorphous insulators on GaN and silicon carbide", "design": {"channel": "4H-SiC", "host": "Nb", "guest": "B", "share": 0.1, "nitrogen": 0}, "what": "one periodic stack of amorphous Nb₀.₉B₀.₁O₂.₄ and 4H-SiC(0001), with two interfaces", "formula": "Nb25B3C120H24O79Si120", "method": "Quenched from the melt with the learned potential PET-MAD, and partly relaxed in r²SCAN with the channel's inner planes held. The barriers use this stack's line-up, HSE06 edges for the channel, and dielectric-dependent PBE0 edges for the vibrating glass. The channel is two mirrored halves, whose backs are capped with hydrogen and face each other across a gap.", "check_against_measurements": {"summary": "Barriers for holes were compared with 18 photoemission values from three groups, mostly of simple oxides on GaN. A change of insulator within one group's values was 0.63 eV off, against 1.03 eV for predicting no change, but among the metal oxides alone it was hardly better than predicting no change. Barriers for electrons failed the same check (1.6 eV off, no better than no change), and oxynitrides, the interface's own dipole and the other properties are unchecked.", "properties": {"barrier for holes": {"bar": "missed, with an error in a change of 0.63 eV, where 0.5 was allowed and predicting no change gives 1.03", "least_change_taken_as_resolved": "0.65 eV"}}, "failed": {"barrier for electrons": "an error in a change of 1.63 eV, against a bar of 0.50 and 1.60 for predicting no change"}}, "known_limit": "Against 12 measured cases on GaN and SiC, ten of this method's conduction edges were within about 0.8 eV, as often high as low. MgO's was about 3 eV too low, and that of an oxide of Al and Ti 1.5 eV too high. So a change in the barrier for electrons between insulators was no better than predicting none.", "caveats": ["By our own rule, a cell is partly crystallised if its cations' strongest Bragg peak is over half a perfect crystal's. Glassy ones have 0.15 to 0.4 of it, and some lie between.", "The hybrid's gaps of these glasses can miss those of real films by about 2 eV either way. Silica's is 9.9 eV against a measured 8.9 (Afanas'ev and Stesmans, 2000), and MgO's barriers on GaN are 2.3 eV for holes and 0.1 for electrons, against a measured 1.2 and 2.8 (Supardan and colleagues, 2019)."], "quench_ps": 13.8, "partly_crystallised": false, "strongest_bragg_peak_of_the_cations": 0.244, "barriers_ev": {"electrons": 0.393, "holes": 1.8}, "r2scan_gap_at_one_k_point_ev": 0.079, "largest_force_left_ev_angstrom": 0.271, "structure_from_learned_potential": {"lattice_angstrom": [[9.228, 5.328, 0.0], [-9.228, 5.328, 0.0], [0.0, 0.0, 51.257]], "sites_fractional": [["Si", 0.9974, 0.499, 0.5337], ["Si", 0.1658, 0.833, 0.5338], ["Si", 0.008, 0.0057, 0.5364], ["Si", 0.1621, 0.3349, 0.535], ["Si", 0.3328, 0.6714, 0.5353], ["Si", 0.3329, 0.1698, 0.5334], ["Si", 0.503, 0.5024, 0.5343], ["Si", 0.6661, 0.8303, 0.5354], ["Si", 0.5, 0.0016, 0.533], ["Si", 0.6645, 0.3333, 0.5324], ["Si", 0.8336, 0.6673, 0.5338], ["Si", 0.8338, 0.1689, 0.5338], ["C", 0.1651, 0.6659, 0.5223], ["C", 0.3326, 0.0011, 0.5219], ["C", 0.1669, 0.1713, 0.5222], ["C", 0.3329, 0.5025, 0.5241], ["C", 0.5013, 0.8345, 0.5226], ["C", 0.4995, 0.3349, 0.5217], ["C", 0.6682, 0.6679, 0.5218], ["C", 0.8352, 0.0001, 0.5243], ["C", 0.6663, 0.1669, 0.5221], ["C", 0.8327, 0.5007, 0.5216], ["C", 0.0005, 0.8358, 0.5231], ["C", 0.9987, 0.3345, 0.5215], ["Si", 0.1664, 0.6663, 0.4854], ["Si", 0.3329, 1.0, 0.4852], ["Si", 0.1662, 0.1675, 0.4856], ["Si", 0.333, 0.5004, 0.4861], ["Si", 0.5002, 0.8331, 0.4856], ["Si", 0.4998, 0.3338, 0.4851], ["Si", 0.667, 0.667, 0.4853], ["Si", 0.834, 0.9997, 0.4863], ["Si", 0.6666, 0.1665, 0.4851], ["Si", 0.8334, 0.5003, 0.485], ["Si", 1.0, 0.8341, 0.4858], ["Si", 1.0, 0.3335, 0.4851], ["C", 0.1667, 0.5, 0.4733], ["C", 0.3333, 0.8333, 0.4733], ["C", 0.1667, 1.0, 0.4733], ["C", 0.3333, 0.3333, 0.4733], ["C", 0.5, 0.6667, 0.4733], ["C", 0.5, 0.1667, 0.4733], ["C", 0.6667, 0.5, 0.4733], ["C", 0.8333, 0.8333, 0.4733], ["C", 0.6667, 1.0, 0.4733], ["C", 0.8333, 0.3333, 0.4733], ["C", 0.0, 0.6667, 0.4733], ["C", 0.0, 0.1667, 0.4733], ["Si", 0.1667, 0.5, 0.4364], ["Si", 0.3333, 0.8333, 0.4364], ["Si", 0.1667, 1.0, 0.4364], ["Si", 0.3333, 0.3333, 0.4364], ["Si", 0.5, 0.6667, 0.4364], ["Si", 0.5, 0.1667, 0.4364], ["Si", 0.6667, 0.5, 0.4364], ["Si", 0.8333, 0.8333, 0.4364], ["Si", 0.6667, 1.0, 0.4364], ["Si", 0.8333, 0.3333, 0.4364], ["Si", 0.0, 0.6667, 0.4364], ["Si", 0.0, 0.1667, 0.4364], ["C", 0.1667, 0.6667, 0.4241], ["C", 0.3333, 0.0, 0.4241], ["C", 0.1667, 0.1667, 0.4241], ["C", 0.3333, 0.5, 0.4241], ["C", 0.5, 0.8333, 0.4241], ["C", 0.5, 0.3333, 0.4241], ["C", 0.6667, 0.6667, 0.4241], ["C", 0.8333, 0.0, 0.4241], ["C", 0.6667, 0.1667, 0.4241], ["C", 0.8333, 0.5, 0.4241], ["C", 0.0, 0.8333, 0.4241], ["C", 0.0, 0.3333, 0.4241], ["Si", 0.1667, 0.6667, 0.3873], ["Si", 0.3333, 0.0, 0.3873], ["Si", 0.1667, 0.1667, 0.3873], ["Si", 0.3333, 0.5, 0.3873], ["Si", 0.5, 0.8333, 0.3873], ["Si", 0.5, 0.3333, 0.3873], ["Si", 0.6667, 0.6667, 0.3873], ["Si", 0.8333, 0.0, 0.3873], ["Si", 0.6667, 0.1667, 0.3873], ["Si", 0.8333, 0.5, 0.3873], ["Si", 0.0, 0.8333, 0.3873], ["Si", 0.0, 0.3333, 0.3873], ["C", 1.0, 0.5, 0.3751], ["C", 0.1667, 0.8333, 0.3751], ["C", 0.0, 0.0, 0.3751], ["C", 0.1667, 0.3333, 0.3751], ["C", 0.3333, 0.6667, 0.3751], ["C", 0.3333, 0.1667, 0.3751], ["C", 0.5, 0.5, 0.3751], ["C", 0.6667, 0.8333, 0.3751], ["C", 0.5, 1.0, 0.3751], ["C", 0.6667, 0.3333, 0.3751], ["C", 0.8333, 0.6667, 0.3751], ["C", 0.8333, 0.1667, 0.3751], ["Si", 1.0, 0.5, 0.3382], ["Si", 0.1667, 0.8333, 0.3382], ["Si", 0.0, 0.0, 0.3382], ["Si", 0.1667, 0.3333, 0.3382], ["Si", 0.3333, 0.6667, 0.3382], ["Si", 0.3333, 0.1667, 0.3382], ["Si", 0.5, 0.5, 0.3382], ["Si", 0.6667, 0.8333, 0.3382], ["Si", 0.5, 1.0, 0.3382], ["Si", 0.6667, 0.3333, 0.3382], ["Si", 0.8333, 0.6667, 0.3382], ["Si", 0.8333, 0.1667, 0.3382], ["C", 0.1667, 0.6667, 0.3259], ["C", 0.3333, 0.0, 0.3259], ["C", 0.1667, 0.1667, 0.3259], ["C", 0.3333, 0.5, 0.3259], ["C", 0.5, 0.8333, 0.3259], ["C", 0.5, 0.3333, 0.3259], ["C", 0.6667, 0.6667, 0.3259], ["C", 0.8333, 0.0, 0.3259], ["C", 0.6667, 0.1667, 0.3259], ["C", 0.8333, 0.5, 0.3259], ["C", 0.0, 0.8333, 0.3259], ["C", 0.0, 0.3333, 0.3259], ["H", 0.1667, 0.6667, 0.305], ["H", 0.3333, 0.0, 0.305], ["H", 0.1667, 0.1667, 0.305], ["H", 0.3333, 0.5, 0.305], ["H", 0.5, 0.8333, 0.305], ["H", 0.5, 0.3333, 0.305], ["H", 0.6667, 0.6667, 0.305], ["H", 0.8333, 0.0, 0.305], ["H", 0.6667, 0.1667, 0.305], ["H", 0.8333, 0.5, 0.305], ["H", 0.0, 0.8333, 0.305], ["H", 0.0, 0.3333, 0.305], ["Si", 0.9957, 0.5003, 0.9982], ["Si", 0.1606, 0.8296, 0.9976], ["Si", 0.996, 0.0007, 0.9998], ["Si", 0.1675, 0.3332, 0.0], ["Si", 0.3355, 0.6734, 0.9984], ["Si", 0.3282, 0.171, 0.9991], ["Si", 0.501, 0.5042, 0.0007], ["Si", 0.6669, 0.8342, 0.9998], ["Si", 0.5041, 0.0056, 0.0002], ["Si", 0.6665, 0.336, 0.9997], ["Si", 0.8309, 0.6678, 0.0017], ["Si", 0.833, 0.172, 0.9991], ["C", 0.1656, 0.6667, 0.0108], ["C", 0.3306, 0.0012, 0.0099], ["C", 0.1632, 0.1663, 0.0128], ["C", 0.3326, 0.5041, 0.0117], ["C", 0.5007, 0.8361, 0.012], ["C", 0.4978, 0.3344, 0.0118], ["C", 0.6657, 0.6691, 0.0133], ["C", 0.8309, 0.0031, 0.0118], ["C", 0.668, 0.1707, 0.0129], ["C", 0.8329, 0.5014, 0.0128], ["C", 0.0001, 0.8356, 0.0122], ["C", 0.0012, 0.3365, 0.0112], ["Si", 0.1664, 0.6664, 0.0483], ["Si", 0.3323, 0.0, 0.0481], ["Si", 0.166, 0.1663, 0.0492], ["Si", 0.3329, 0.5011, 0.0487], ["Si", 0.5001, 0.8336, 0.0488], ["Si", 0.4996, 0.3333, 0.0488], ["Si", 0.6664, 0.6671, 0.0495], ["Si", 0.8328, 0.0008, 0.0488], ["Si", 0.6672, 0.1674, 0.0491], ["Si", 0.8335, 0.5, 0.0491], ["Si", 0.0007, 0.834, 0.0489], ["Si", 0.0002, 0.3341, 0.0485], ["C", 0.1667, 0.5, 0.0613], ["C", 0.3333, 0.8333, 0.0613], ["C", 0.1667, 1.0, 0.0613], ["C", 0.3333, 0.3333, 0.0613], ["C", 0.5, 0.6667, 0.0613], ["C", 0.5, 0.1667, 0.0613], ["C", 0.6667, 0.5, 0.0613], ["C", 0.8333, 0.8333, 0.0613], ["C", 0.6667, 1.0, 0.0613], ["C", 0.8333, 0.3333, 0.0613], ["C", 0.0, 0.6667, 0.0613], ["C", 0.0, 0.1667, 0.0613], ["Si", 0.1667, 0.5, 0.0982], ["Si", 0.3333, 0.8333, 0.0982], ["Si", 0.1667, 1.0, 0.0982], ["Si", 0.3333, 0.3333, 0.0982], ["Si", 0.5, 0.6667, 0.0982], ["Si", 0.5, 0.1667, 0.0982], ["Si", 0.6667, 0.5, 0.0982], ["Si", 0.8333, 0.8333, 0.0982], ["Si", 0.6667, 1.0, 0.0982], ["Si", 0.8333, 0.3333, 0.0982], ["Si", 0.0, 0.6667, 0.0982], ["Si", 0.0, 0.1667, 0.0982], ["C", 0.1667, 0.6667, 0.1105], ["C", 0.3333, 0.0, 0.1105], ["C", 0.1667, 0.1667, 0.1105], ["C", 0.3333, 0.5, 0.1105], ["C", 0.5, 0.8333, 0.1105], ["C", 0.5, 0.3333, 0.1105], ["C", 0.6667, 0.6667, 0.1105], ["C", 0.8333, 0.0, 0.1105], ["C", 0.6667, 0.1667, 0.1105], ["C", 0.8333, 0.5, 0.1105], ["C", 0.0, 0.8333, 0.1105], ["C", 0.0, 0.3333, 0.1105], ["Si", 0.1667, 0.6667, 0.1474], ["Si", 0.3333, 0.0, 0.1474], ["Si", 0.1667, 0.1667, 0.1474], ["Si", 0.3333, 0.5, 0.1474], ["Si", 0.5, 0.8333, 0.1474], ["Si", 0.5, 0.3333, 0.1474], ["Si", 0.6667, 0.6667, 0.1474], ["Si", 0.8333, 0.0, 0.1474], ["Si", 0.6667, 0.1667, 0.1474], ["Si", 0.8333, 0.5, 0.1474], ["Si", 0.0, 0.8333, 0.1474], ["Si", 0.0, 0.3333, 0.1474], ["C", 1.0, 0.5, 0.1595], ["C", 0.1667, 0.8333, 0.1595], ["C", 0.0, 0.0, 0.1595], ["C", 0.1667, 0.3333, 0.1595], ["C", 0.3333, 0.6667, 0.1595], ["C", 0.3333, 0.1667, 0.1595], ["C", 0.5, 0.5, 0.1595], ["C", 0.6667, 0.8333, 0.1595], ["C", 0.5, 1.0, 0.1595], ["C", 0.6667, 0.3333, 0.1595], ["C", 0.8333, 0.6667, 0.1595], ["C", 0.8333, 0.1667, 0.1595], ["Si", 1.0, 0.5, 0.1965], ["Si", 0.1667, 0.8333, 0.1965], ["Si", 0.0, 0.0, 0.1965], ["Si", 0.1667, 0.3333, 0.1965], ["Si", 0.3333, 0.6667, 0.1965], ["Si", 0.3333, 0.1667, 0.1965], ["Si", 0.5, 0.5, 0.1965], ["Si", 0.6667, 0.8333, 0.1965], ["Si", 0.5, 1.0, 0.1965], ["Si", 0.6667, 0.3333, 0.1965], ["Si", 0.8333, 0.6667, 0.1965], ["Si", 0.8333, 0.1667, 0.1965], ["C", 0.1667, 0.6667, 0.2088], ["C", 0.3333, 0.0, 0.2088], ["C", 0.1667, 0.1667, 0.2088], ["C", 0.3333, 0.5, 0.2088], ["C", 0.5, 0.8333, 0.2088], ["C", 0.5, 0.3333, 0.2088], ["C", 0.6667, 0.6667, 0.2088], ["C", 0.8333, 0.0, 0.2088], ["C", 0.6667, 0.1667, 0.2088], ["C", 0.8333, 0.5, 0.2088], ["C", 0.0, 0.8333, 0.2088], ["C", 0.0, 0.3333, 0.2088], ["H", 0.1667, 0.6667, 0.2297], ["H", 0.3333, 0.0, 0.2297], ["H", 0.1667, 0.1667, 0.2297], ["H", 0.3333, 0.5, 0.2297], ["H", 0.5, 0.8333, 0.2297], ["H", 0.5, 0.3333, 0.2297], ["H", 0.6667, 0.6667, 0.2297], ["H", 0.8333, 0.0, 0.2297], ["H", 0.6667, 0.1667, 0.2297], ["H", 0.8333, 0.5, 0.2297], ["H", 0.0, 0.8333, 0.2297], ["H", 0.0, 0.3333, 0.2297], ["O", 0.8369, 0.1917, 0.9672], ["Nb", 0.7954, 0.4775, 0.5872], ["O", 0.9293, 0.4158, 0.8437], ["Nb", 0.5203, 0.6418, 0.9405], ["O", 0.3293, 0.1725, 0.565], ["O", 0.9051, 0.0728, 0.9188], ["O", 0.1769, 0.2752, 0.8742], ["Nb", 0.8721, 0.9898, 0.6338], ["O", 0.4924, 0.9985, 0.5658], ["O", 0.3865, 0.947, 0.9319], ["O", 0.8297, 0.652, 0.5663], ["O", 0.9254, 0.635, 0.8175], ["O", 0.8342, 0.814, 0.8444], ["O", 0.2044, 0.5006, 0.8291], ["Nb", 0.201, 0.0986, 0.5949], ["O", 0.117, 0.5225, 0.8803], ["O", 0.2198, 0.1001, 0.6756], ["O", 0.818, 0.5014, 0.9276], ["Nb", 0.9088, 0.4495, 0.8788], ["O", 0.0438, 0.9528, 0.7782], ["O", 0.1812, 0.3219, 0.9682], ["O", 0.12, 0.8166, 0.6984], ["O", 0.932, 0.8138, 0.9239], ["Nb", 0.731, 0.2968, 0.7936], ["O", 0.9005, 0.15, 0.6145], ["O", 0.3023, 0.2212, 0.7723], ["B", 0.5142, 0.0455, 0.9437], ["O", 0.8293, 0.6711, 0.97], ["O", 0.7655, 0.8118, 0.6152], ["O", 0.5034, 0.5179, 0.9692], ["O", 0.9798, 0.4868, 0.5661], ["O", 0.3798, 0.5358, 0.8702], ["O", 0.943, 0.4247, 0.789], ["O", 0.6237, 0.1528, 0.9301], ["O", 0.1939, 0.2939, 0.6595], ["O", 0.1405, 0.9342, 0.8313], ["O", 0.3388, 0.5843, 0.9238], ["O", 0.3547, 0.6967, 0.966], ["Nb", 0.5282, 0.263, 0.853], ["O", 0.8667, 0.3872, 0.6089], ["O", 0.5269, 0.0176, 0.9691], ["O", 0.9086, 0.6249, 0.8754], ["O", 0.9743, 0.4945, 0.9663], ["B", 0.2485, 0.2589, 0.9551], ["O", 0.1451, 0.4438, 0.6157], ["O", 0.6651, 0.9147, 0.6509], ["O", 0.1209, 0.1917, 0.8177], ["Nb", 0.2325, 0.3418, 0.8407], ["Nb", 0.3489, 0.3872, 0.8989], ["O", 0.9824, 0.0629, 0.6656], ["Nb", 0.0572, 0.5543, 0.8151], ["Nb", 0.6264, 0.6571, 0.5932], ["O", 0.1761, 0.8324, 0.5659], ["Nb", 0.2909, 0.7441, 0.9307], ["O", 0.0426, 0.0034, 0.6195], ["O", 0.8923, 0.332, 0.9102], ["O", 0.4613, 0.3587, 0.7258], ["O", 0.6546, 0.8049, 0.5671], ["Nb", 0.3066, 0.8858, 0.8248], ["O", 0.982, 0.9986, 0.9682], ["O", 0.0416, 0.0222, 0.5679], ["Nb", 0.464, 0.8136, 0.6528], ["O", 0.6925, 0.5275, 0.6092], ["O", 0.3609, 0.0557, 0.7254], ["O", 0.4332, 0.2934, 0.8843], ["O", 0.3611, 0.7812, 0.8945], ["O", 0.666, 0.3357, 0.5649], ["O", 0.6267, 0.2951, 0.7628], ["O", 0.4008, 0.8213, 0.6191], ["O", 0.3121, 0.1887, 0.9673], ["O", 0.4015, 0.3359, 0.8352], ["Nb", 0.4384, 0.2306, 0.7484], ["O", 0.6742, 0.3362, 0.9684], ["O", 0.2939, 0.9968, 0.6058], ["O", 0.1315, 0.332, 0.5669], ["O", 0.4185, 0.8074, 0.839], ["O", 0.8417, 0.1887, 0.5657], ["Nb", 0.9508, 0.6729, 0.9426], ["O", 0.6549, 0.8012, 0.9213], ["Nb", 0.9605, 0.7602, 0.8456], ["O", 0.5227, 0.5142, 0.5658], ["O", 0.3326, 0.7026, 0.5671], ["O", 0.2064, 0.7232, 0.7994], ["O", 0.2561, 0.2725, 0.9286], ["O", 0.3668, 0.6118, 0.6576], ["O", 0.6958, 0.1238, 0.7965], ["Nb", 0.8481, 0.9249, 0.9381], ["O", 0.3995, 0.9153, 0.673], ["O", 0.464, 0.5864, 0.6134], ["O", 0.1592, 0.7206, 0.8477], ["O", 0.6692, 0.8238, 0.9678], ["O", 0.4318, 0.0693, 0.8476], ["Nb", 0.1805, 0.0681, 0.7981], ["O", 0.6372, 0.3344, 0.8212], ["O", 0.2853, 0.2823, 0.6119], ["O", 0.3374, 0.0152, 0.7967], ["B", 0.1316, 0.1512, 0.6679], ["Nb", 0.2877, 0.4375, 0.6333], ["Nb", 0.3421, 0.8656, 0.5866], ["O", 0.1389, 0.801, 0.966], ["Nb", 0.2999, 0.6624, 0.8655], ["O", 0.1064, 0.6748, 0.9208], ["O", 0.5317, 0.515, 0.9172], ["Nb", 0.9792, 0.3143, 0.5908], ["O", 0.6946, 0.319, 0.8726], ["Nb", 0.2756, 0.9753, 0.6936], ["Nb", 0.8027, 0.3132, 0.9426]]}, "structure_after_r2scan": {"lattice_angstrom": [[9.228, 5.328, 0.0], [-9.228, 5.328, 0.0], [0.0, 0.0, 51.257]], "sites_fractional": [["Si", 0.9985, 0.4982, 0.534], ["Si", 0.1667, 0.8318, 0.5342], ["Si", 0.0073, 0.0036, 0.5366], ["Si", 0.1631, 0.3338, 0.5351], ["Si", 0.3327, 0.6694, 0.5351], ["Si", 0.3335, 0.1672, 0.5337], ["Si", 0.5022, 0.4998, 0.5344], ["Si", 0.6656, 0.8279, 0.5354], ["Si", 0.5006, 0.0001, 0.533], ["Si", 0.6642, 0.331, 0.5329], ["Si", 0.8326, 0.6653, 0.5342], ["Si", 0.8341, 0.1672, 0.5345], ["C", 0.1652, 0.665, 0.5224], ["C", 0.3331, 0.9994, 0.5219], ["C", 0.1674, 0.1694, 0.5225], ["C", 0.3331, 0.501, 0.5239], ["C", 0.5015, 0.8331, 0.5226], ["C", 0.4995, 0.3327, 0.5219], ["C", 0.6679, 0.6659, 0.5218], ["C", 0.835, 0.9986, 0.5245], ["C", 0.667, 0.1657, 0.5222], ["C", 0.8326, 0.4991, 0.522], ["C", 0.0003, 0.8338, 0.5234], ["C", 0.9989, 0.3331, 0.5217], ["Si", 0.1663, 0.6661, 0.4855], ["Si", 0.333, 0.9997, 0.4852], ["Si", 0.1664, 0.1672, 0.4857], ["Si", 0.333, 0.5002, 0.4861], ["Si", 0.5003, 0.8329, 0.4856], ["Si", 0.4998, 0.3333, 0.4852], ["Si", 0.667, 0.6667, 0.4854], ["Si", 0.834, 0.9995, 0.4863], ["Si", 0.6668, 0.1663, 0.4852], ["Si", 0.8332, 0.5, 0.4852], ["Si", 0.9999, 0.8336, 0.4859], ["Si", 0.9999, 0.3332, 0.4853], ["C", 0.1667, 0.5, 0.4733], ["C", 0.3333, 0.8333, 0.4733], ["C", 0.1667, 1.0, 0.4733], ["C", 0.3333, 0.3333, 0.4733], ["C", 0.5, 0.6667, 0.4733], ["C", 0.5, 0.1667, 0.4733], ["C", 0.6667, 0.5, 0.4733], ["C", 0.8333, 0.8333, 0.4733], ["C", 0.6667, 1.0, 0.4733], ["C", 0.8333, 0.3333, 0.4733], ["C", 0.0, 0.6667, 0.4733], ["C", 0.0, 0.1667, 0.4733], ["Si", 0.1667, 0.5, 0.4364], ["Si", 0.3333, 0.8333, 0.4364], ["Si", 0.1667, 1.0, 0.4364], ["Si", 0.3333, 0.3333, 0.4364], ["Si", 0.5, 0.6667, 0.4364], ["Si", 0.5, 0.1667, 0.4364], ["Si", 0.6667, 0.5, 0.4364], ["Si", 0.8333, 0.8333, 0.4364], ["Si", 0.6667, 1.0, 0.4364], ["Si", 0.8333, 0.3333, 0.4364], ["Si", 0.0, 0.6667, 0.4364], ["Si", 0.0, 0.1667, 0.4364], ["C", 0.1667, 0.6667, 0.4241], ["C", 0.3333, 0.0, 0.4241], ["C", 0.1667, 0.1667, 0.4241], ["C", 0.3333, 0.5, 0.4241], ["C", 0.5, 0.8333, 0.4241], ["C", 0.5, 0.3333, 0.4241], ["C", 0.6667, 0.6667, 0.4241], ["C", 0.8333, 0.0, 0.4241], ["C", 0.6667, 0.1667, 0.4241], ["C", 0.8333, 0.5, 0.4241], ["C", 0.0, 0.8333, 0.4241], ["C", 0.0, 0.3333, 0.4241], ["Si", 0.1667, 0.6667, 0.3873], ["Si", 0.3333, 0.0, 0.3873], ["Si", 0.1667, 0.1667, 0.3873], ["Si", 0.3333, 0.5, 0.3873], ["Si", 0.5, 0.8333, 0.3873], ["Si", 0.5, 0.3333, 0.3873], ["Si", 0.6667, 0.6667, 0.3873], ["Si", 0.8333, 0.0, 0.3873], ["Si", 0.6667, 0.1667, 0.3873], ["Si", 0.8333, 0.5, 0.3873], ["Si", 0.0, 0.8333, 0.3873], ["Si", 0.0, 0.3333, 0.3873], ["C", 1.0, 0.5, 0.3751], ["C", 0.1667, 0.8333, 0.3751], ["C", 0.0, 0.0, 0.3751], ["C", 0.1667, 0.3333, 0.3751], ["C", 0.3333, 0.6667, 0.3751], ["C", 0.3333, 0.1667, 0.3751], ["C", 0.5, 0.5, 0.3751], ["C", 0.6667, 0.8333, 0.3751], ["C", 0.5, 1.0, 0.3751], ["C", 0.6667, 0.3333, 0.3751], ["C", 0.8333, 0.6667, 0.3751], ["C", 0.8333, 0.1667, 0.3751], ["Si", 1.0, 0.5, 0.3382], ["Si", 0.1667, 0.8333, 0.3382], ["Si", 0.0, 0.0, 0.3382], ["Si", 0.1667, 0.3333, 0.3382], ["Si", 0.3333, 0.6667, 0.3382], ["Si", 0.3333, 0.1667, 0.3382], ["Si", 0.5, 0.5, 0.3382], ["Si", 0.6667, 0.8333, 0.3382], ["Si", 0.5, 1.0, 0.3382], ["Si", 0.6667, 0.3333, 0.3382], ["Si", 0.8333, 0.6667, 0.3382], ["Si", 0.8333, 0.1667, 0.3382], ["C", 0.1667, 0.6667, 0.3259], ["C", 0.3333, 0.0, 0.3259], ["C", 0.1667, 0.1667, 0.3259], ["C", 0.3333, 0.5, 0.3259], ["C", 0.5, 0.8333, 0.3259], ["C", 0.5, 0.3333, 0.3259], ["C", 0.6667, 0.6667, 0.3259], ["C", 0.8333, 0.0, 0.3259], ["C", 0.6667, 0.1667, 0.3259], ["C", 0.8333, 0.5, 0.3259], ["C", 0.0, 0.8333, 0.3259], ["C", 0.0, 0.3333, 0.3259], ["H", 0.1667, 0.6667, 0.305], ["H", 0.3333, 0.0, 0.305], ["H", 0.1667, 0.1667, 0.305], ["H", 0.3333, 0.5, 0.305], ["H", 0.5, 0.8333, 0.305], ["H", 0.5, 0.3333, 0.305], ["H", 0.6667, 0.6667, 0.305], ["H", 0.8333, 0.0, 0.305], ["H", 0.6667, 0.1667, 0.305], ["H", 0.8333, 0.5, 0.305], ["H", 0.0, 0.8333, 0.305], ["H", 0.0, 0.3333, 0.305], ["Si", 0.9973, 0.5002, 0.9994], ["Si", 0.162, 0.831, 0.9996], ["Si", 0.9991, 0.0014, 0.0008], ["Si", 0.1694, 0.3315, 0.9996], ["Si", 0.3326, 0.6707, 0.9989], ["Si", 0.3298, 0.1692, 0.0001], ["Si", 0.5035, 0.503, 0.0007], ["Si", 0.6702, 0.8374, 0.9987], ["Si", 0.5015, 0.0046, 0.0001], ["Si", 0.6661, 0.3357, 0.0006], ["Si", 0.8335, 0.6693, 0.0006], ["Si", 0.834, 0.1719, 0.9997], ["C", 0.1654, 0.6661, 0.0119], ["C", 0.3312, 0.0009, 0.0111], ["C", 0.1651, 0.1665, 0.0133], ["C", 0.334, 0.5027, 0.0111], ["C", 0.501, 0.8356, 0.0112], ["C", 0.4983, 0.3336, 0.0124], ["C", 0.6674, 0.6701, 0.0124], ["C", 0.8328, 0.0038, 0.0121], ["C", 0.6669, 0.1689, 0.0128], ["C", 0.8329, 0.5019, 0.0128], ["C", 0.9994, 0.835, 0.0129], ["C", 0.0035, 0.3358, 0.0114], ["Si", 0.1663, 0.6663, 0.0487], ["Si", 0.3326, 0.0002, 0.0485], ["Si", 0.1663, 0.1665, 0.0493], ["Si", 0.3332, 0.5007, 0.0485], ["Si", 0.5005, 0.8336, 0.0484], ["Si", 0.4998, 0.3332, 0.0491], ["Si", 0.6671, 0.6676, 0.049], ["Si", 0.833, 0.0008, 0.0488], ["Si", 0.667, 0.1671, 0.0491], ["Si", 0.8335, 0.5005, 0.0491], ["Si", 0.0001, 0.8336, 0.0492], ["Si", 0.001, 0.3339, 0.0486], ["C", 0.1667, 0.5, 0.0613], ["C", 0.3333, 0.8333, 0.0613], ["C", 0.1667, 1.0, 0.0613], ["C", 0.3333, 0.3333, 0.0613], ["C", 0.5, 0.6667, 0.0613], ["C", 0.5, 0.1667, 0.0613], ["C", 0.6667, 0.5, 0.0613], ["C", 0.8333, 0.8333, 0.0613], ["C", 0.6667, 1.0, 0.0613], ["C", 0.8333, 0.3333, 0.0613], ["C", 0.0, 0.6667, 0.0613], ["C", 0.0, 0.1667, 0.0613], ["Si", 0.1667, 0.5, 0.0982], ["Si", 0.3333, 0.8333, 0.0982], ["Si", 0.1667, 1.0, 0.0982], ["Si", 0.3333, 0.3333, 0.0982], ["Si", 0.5, 0.6667, 0.0982], ["Si", 0.5, 0.1667, 0.0982], ["Si", 0.6667, 0.5, 0.0982], ["Si", 0.8333, 0.8333, 0.0982], ["Si", 0.6667, 1.0, 0.0982], ["Si", 0.8333, 0.3333, 0.0982], ["Si", 0.0, 0.6667, 0.0982], ["Si", 0.0, 0.1667, 0.0982], ["C", 0.1667, 0.6667, 0.1105], ["C", 0.3333, 0.0, 0.1105], ["C", 0.1667, 0.1667, 0.1105], ["C", 0.3333, 0.5, 0.1105], ["C", 0.5, 0.8333, 0.1105], ["C", 0.5, 0.3333, 0.1105], ["C", 0.6667, 0.6667, 0.1105], ["C", 0.8333, 0.0, 0.1105], ["C", 0.6667, 0.1667, 0.1105], ["C", 0.8333, 0.5, 0.1105], ["C", 0.0, 0.8333, 0.1105], ["C", 0.0, 0.3333, 0.1105], ["Si", 0.1667, 0.6667, 0.1474], ["Si", 0.3333, 0.0, 0.1474], ["Si", 0.1667, 0.1667, 0.1474], ["Si", 0.3333, 0.5, 0.1474], ["Si", 0.5, 0.8333, 0.1474], ["Si", 0.5, 0.3333, 0.1474], ["Si", 0.6667, 0.6667, 0.1474], ["Si", 0.8333, 0.0, 0.1474], ["Si", 0.6667, 0.1667, 0.1474], ["Si", 0.8333, 0.5, 0.1474], ["Si", 0.0, 0.8333, 0.1474], ["Si", 0.0, 0.3333, 0.1474], ["C", 1.0, 0.5, 0.1595], ["C", 0.1667, 0.8333, 0.1595], ["C", 0.0, 0.0, 0.1595], ["C", 0.1667, 0.3333, 0.1595], ["C", 0.3333, 0.6667, 0.1595], ["C", 0.3333, 0.1667, 0.1595], ["C", 0.5, 0.5, 0.1595], ["C", 0.6667, 0.8333, 0.1595], ["C", 0.5, 1.0, 0.1595], ["C", 0.6667, 0.3333, 0.1595], ["C", 0.8333, 0.6667, 0.1595], ["C", 0.8333, 0.1667, 0.1595], ["Si", 1.0, 0.5, 0.1965], ["Si", 0.1667, 0.8333, 0.1965], ["Si", 0.0, 0.0, 0.1965], ["Si", 0.1667, 0.3333, 0.1965], ["Si", 0.3333, 0.6667, 0.1965], ["Si", 0.3333, 0.1667, 0.1965], ["Si", 0.5, 0.5, 0.1965], ["Si", 0.6667, 0.8333, 0.1965], ["Si", 0.5, 1.0, 0.1965], ["Si", 0.6667, 0.3333, 0.1965], ["Si", 0.8333, 0.6667, 0.1965], ["Si", 0.8333, 0.1667, 0.1965], ["C", 0.1667, 0.6667, 0.2088], ["C", 0.3333, 0.0, 0.2088], ["C", 0.1667, 0.1667, 0.2088], ["C", 0.3333, 0.5, 0.2088], ["C", 0.5, 0.8333, 0.2088], ["C", 0.5, 0.3333, 0.2088], ["C", 0.6667, 0.6667, 0.2088], ["C", 0.8333, 0.0, 0.2088], ["C", 0.6667, 0.1667, 0.2088], ["C", 0.8333, 0.5, 0.2088], ["C", 0.0, 0.8333, 0.2088], ["C", 0.0, 0.3333, 0.2088], ["H", 0.1667, 0.6667, 0.2297], ["H", 0.3333, 0.0, 0.2297], ["H", 0.1667, 0.1667, 0.2297], ["H", 0.3333, 0.5, 0.2297], ["H", 0.5, 0.8333, 0.2297], ["H", 0.5, 0.3333, 0.2297], ["H", 0.6667, 0.6667, 0.2297], ["H", 0.8333, 0.0, 0.2297], ["H", 0.6667, 0.1667, 0.2297], ["H", 0.8333, 0.5, 0.2297], ["H", 0.0, 0.8333, 0.2297], ["H", 0.0, 0.3333, 0.2297], ["O", 0.8335, 0.1949, 0.9681], ["Nb", 0.8009, 0.4714, 0.5869], ["O", 0.9288, 0.3333, 0.8413], ["Nb", 0.559, 0.5662, 0.9341], ["O", 0.3309, 0.1643, 0.5654], ["O", 0.8747, 0.0416, 0.9218], ["O", 0.1658, 0.1772, 0.8705], ["Nb", 0.8833, 0.9834, 0.6338], ["O", 0.4958, 0.9975, 0.5659], ["O", 0.4398, 0.9103, 0.9278], ["O", 0.8243, 0.6487, 0.5668], ["O", 0.9216, 0.5472, 0.8143], ["O", 0.8348, 0.7353, 0.8399], ["O", 0.2003, 0.413, 0.8279], ["Nb", 0.1992, 0.0818, 0.5944], ["O", 0.1098, 0.4439, 0.8797], ["O", 0.2288, 0.0867, 0.674], ["O", 0.8293, 0.5061, 0.9297], ["Nb", 0.9048, 0.3802, 0.8771], ["O", 0.0524, 0.8717, 0.7735], ["O", 0.1847, 0.3147, 0.9677], ["O", 0.1134, 0.7843, 0.6895], ["O", 0.9786, 0.8264, 0.9256], ["Nb", 0.724, 0.1946, 0.7914], ["O", 0.9176, 0.1457, 0.6145], ["O", 0.3139, 0.1485, 0.7716], ["B", 0.5251, 0.0312, 0.9428], ["O", 0.8388, 0.6774, 0.9688], ["O", 0.7655, 0.8067, 0.6139], ["O", 0.5153, 0.5022, 0.9691], ["O", 0.9844, 0.4879, 0.5665], ["O", 0.3649, 0.4418, 0.8709], ["O", 0.9352, 0.3244, 0.7874], ["O", 0.6237, 0.1553, 0.9313], ["O", 0.2134, 0.2916, 0.6603], ["O", 0.14, 0.8489, 0.827], ["O", 0.3901, 0.5671, 0.9276], ["O", 0.3289, 0.6826, 0.9669], ["Nb", 0.5208, 0.1694, 0.8513], ["O", 0.8699, 0.3805, 0.6091], ["O", 0.5031, 0.015, 0.9689], ["O", 0.907, 0.554, 0.8727], ["O", 0.9773, 0.4938, 0.9675], ["B", 0.2421, 0.24, 0.9552], ["O", 0.151, 0.4366, 0.6164], ["O", 0.6821, 0.9048, 0.6519], ["O", 0.1233, 0.1048, 0.8144], ["Nb", 0.228, 0.2527, 0.8377], ["Nb", 0.3354, 0.2851, 0.8955], ["O", 0.9966, 0.0637, 0.6647], ["Nb", 0.0462, 0.4589, 0.8132], ["Nb", 0.6361, 0.6518, 0.5922], ["O", 0.1788, 0.8344, 0.5664], ["Nb", 0.3255, 0.71, 0.9297], ["O", 0.0429, 0.9769, 0.6197], ["O", 0.8882, 0.3137, 0.9118], ["O", 0.4763, 0.2975, 0.7257], ["O", 0.6531, 0.7997, 0.567], ["Nb", 0.3037, 0.792, 0.8214], ["O", 0.9941, 0.0032, 0.9692], ["O", 0.0389, 0.0177, 0.5682], ["Nb", 0.4807, 0.8027, 0.6508], ["O", 0.7015, 0.5226, 0.6093], ["O", 0.3412, 0.9873, 0.7226], ["O", 0.413, 0.1783, 0.8839], ["O", 0.3585, 0.7034, 0.8907], ["O", 0.6652, 0.3293, 0.5655], ["O", 0.6238, 0.194, 0.76], ["O", 0.4248, 0.8213, 0.6171], ["O", 0.3134, 0.1806, 0.9682], ["O", 0.4029, 0.2543, 0.8352], ["Nb", 0.4426, 0.1575, 0.7463], ["O", 0.6705, 0.3374, 0.9692], ["O", 0.2986, 0.9869, 0.6067], ["O", 0.1361, 0.3317, 0.567], ["O", 0.4134, 0.7153, 0.8362], ["O", 0.8413, 0.1841, 0.5664], ["Nb", 0.9846, 0.6791, 0.9433], ["O", 0.6978, 0.7357, 0.9209], ["Nb", 0.9595, 0.6803, 0.8414], ["O", 0.5193, 0.5058, 0.5658], ["O", 0.331, 0.6971, 0.5669], ["O", 0.2009, 0.6309, 0.7973], ["O", 0.2403, 0.2334, 0.9282], ["O", 0.3759, 0.6036, 0.6569], ["O", 0.6925, 0.0227, 0.7951], ["Nb", 0.8563, 0.9042, 0.9411], ["O", 0.4096, 0.8988, 0.6702], ["O", 0.4723, 0.5709, 0.6134], ["O", 0.1563, 0.6373, 0.8455], ["O", 0.6854, 0.8423, 0.967], ["O", 0.4264, 0.9764, 0.846], ["Nb", 0.185, 0.9821, 0.7946], ["O", 0.626, 0.2288, 0.8184], ["O", 0.2745, 0.2612, 0.6115], ["O", 0.3403, 0.9284, 0.7938], ["B", 0.1466, 0.1457, 0.667], ["Nb", 0.2964, 0.4284, 0.6327], ["Nb", 0.3481, 0.8619, 0.5863], ["O", 0.1379, 0.8077, 0.9683], ["Nb", 0.2921, 0.5761, 0.8639], ["O", 0.1371, 0.6582, 0.9242], ["O", 0.524, 0.4195, 0.9111], ["Nb", 0.9845, 0.31, 0.591], ["O", 0.6921, 0.2427, 0.8701], ["Nb", 0.2717, 0.9444, 0.6889], ["Nb", 0.7998, 0.3178, 0.9444]]}, "definitions": "The barrier for holes is the channel's valence edge less the insulator's, and that for electrons is the insulator's conduction edge less the channel's. By our own rule, the glass's valence edge passes over one filled level for every 20 anions, which in oxides usually puts it 0.2 to 0.7 eV under the highest, and with nitrogen can put it further. Its conduction edge passes over up to as many empty levels that are spread over fewer than ten atoms.", "run_times": ["r²SCAN and HSE06 on the channel's crystal (8 atoms): 8 s on 16 vCPUs (Intel Xeon).", "melt, quench and vibrations of the glass with PET-MAD, 6 runs (102 atoms): 2,247 to 5,126 s each on 4 vCPUs (AMD EPYC).", "r²SCAN relaxation of the glass in the DFT code, 6 runs (102 atoms): 232 to 1,225 s each on 16 vCPUs (AMD EPYC, Intel Xeon).", "levels of the glass in the DFT code, once with HSE06 and twice with dielectric-dependent PBE0, 6 runs (102 atoms): 323 to 608 s each on 16 vCPUs (AMD EPYC, Intel Xeon).", "melt and quench of the insulator on the channel with PET-MAD, 10 runs (275 atoms): 744 to 1,250 s each on 16 vCPUs (AMD EPYC, Intel Xeon).", "r²SCAN relaxation of the stack in the DFT code, 10 runs (371 atoms): 296 to 880 s each on 16 vCPUs (Intel Xeon)."]}